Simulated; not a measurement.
{"formula": "ScRhAl", "space_group": "Imma", "property": "plasma frequency and Fermi velocity", "method": {"name": "r²SCAN", "program": "The DFT code and BoltzTraP2 26.3.1", "known_error": "In our tests on 28 metals, its plasma frequencies missed the measured ones by 13% in the median and were mostly too high, most of all in the magnets Fe and FeSn, at 1.7 and 2.6 times the measured."}, "notes": ["BoltzTraP2 interpolated the bands from 865 irreducible k-points. The sums over the Fermi surface are at 300 K, without spin–orbit coupling. The plasma frequency is Drude's, unscreened. All electrons are taken to have one mean free path λ, which isn't calculated. Correlations that make electrons heavier are left out."], "structure": {"cell": {"a": 5.222, "b": 5.501, "c": 6.905}, "sites": [["Sc", "4e", 0, 0.25, 0.6356], ["Rh", "4a", 0, 0, 0], ["Al", "4c", 0.25, 0.25, 0.25]], "relaxed_in": "r²SCAN", "starting_structure": "a calculated one from the Alexandria database"}, "values": {"plasma_frequency_eV": 4.43, "rms_fermi_velocity_1e5_m_per_s": 4.43, "resistivity_times_mean_free_path_1e-16_ohm_m2": 12.1, "lowest_plasma_frequency_eV": 3.47, "highest_plasma_frequency_eV": 5.12, "resistivity_times_mean_free_path_along_best_axis_1e-16_ohm_m2": 9.49, "resistivity_times_mean_free_path_along_worst_axis_1e-16_ohm_m2": 18.5}, "ground_state": {"method": "r²SCAN", "program": "dft", "energy_above_hull_meV_per_atom": 72, "magnetic_order": "none"}, "notes_on_the_results": {"notes": ["The plasma frequency is 5.12 eV along c, 4.53 along a and 3.47 along b, with a root mean square of 4.43. On their own k-mesh, these sums have 0.63 states per eV and atom at the Fermi level.", "The resistivity times λ is 9.49 × 10⁻¹⁶ Ω m² along c, 11.2 along a and 18.5 along b, with a harmonic mean of 12.1.", "The remaining notes are on the crystal's structure and ground state.", "Another structure of this formula, one from Alexandria in space group Pnma, lies 39 meV per atom below the crystal."]}, "run_times": {"this_property": ["r²SCAN single point with band energies (6 atoms, 8×8×8 k-mesh, bands at 125 k-points): 30 s on 4 vCPUs (Intel Xeon).", "r²SCAN single point with band energies, 4 runs (6 atoms, 8×8×8 k-mesh): from 9 s (bands at 343 k-points) to 15 s (bands at 865 k-points) on 16 vCPUs (Intel Xeon), summing to 46 s.", "BoltzTraP2, band interpolation and Boltzmann transport, 3 runs (6 atoms, 6 bands): from 5 s (125 irreducible k-points) to 8 s (865 irreducible k-points) on 4 vCPUs (Intel Xeon), summing to 18 s.", "Together these used 15 vCPU-minutes."]}}